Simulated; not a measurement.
{"formula": "BaSr2Zn9", "space_group": "R-3m", "property": "plasma frequency and Fermi velocity", "method": {"name": "r²SCAN", "program": "The DFT code and BoltzTraP2 26.3.1", "known_error": "In our tests on 28 metals, its plasma frequencies missed the measured ones by 13% in the median and were mostly too high, most of all in the magnets Fe and FeSn, at 1.7 and 2.6 times the measured."}, "notes": ["BoltzTraP2 interpolated the bands from 663 irreducible k-points. The sums over the Fermi surface are at 300 K, without spin–orbit coupling. The plasma frequency is Drude's, unscreened. All electrons are taken to have one mean free path λ, which isn't calculated. Correlations that make electrons heavier are left out."], "values": {"plasma_frequency_eV": 4.33, "rms_fermi_velocity_1e5_m_per_s": 6.1, "resistivity_times_mean_free_path_1e-16_ohm_m2": 17.1, "lowest_plasma_frequency_eV": 3.75, "highest_plasma_frequency_eV": 4.59, "resistivity_times_mean_free_path_along_best_axis_1e-16_ohm_m2": 15.4, "resistivity_times_mean_free_path_along_worst_axis_1e-16_ohm_m2": 21.6}, "structure": {"cell": {"a": 5.759, "c": 26.275}, "sites": [["Ba", "3a", 0, 0, 0], ["Sr", "6c", 0, 0, 0.1442], ["Zn", "3b", 0, 0, 0.5], ["Zn", "6c", 0, 0, 0.3348], ["Zn", "18h", 0.1654, 0.8346, 0.2529]], "relaxed_in": "r²SCAN", "starting_structure": "a calculated one from the Alexandria database"}, "ground_state": {"method": "r²SCAN", "program": "dft", "energy_above_hull_meV_per_atom": 72, "magnetic_order": "none"}, "notes_on_the_results": {"notes": ["The plasma frequency is 4.59 eV in the ab plane and 3.75 along c, with a root mean square of 4.33. On their own k-mesh, these sums have 0.41 states per eV and atom at the Fermi level.", "The resistivity times λ is 15.4 × 10⁻¹⁶ Ω m² in the ab plane and 21.6 along c, with a harmonic mean of 17.1."]}, "run_times": {"this_property": ["r²SCAN single point with band energies (12 atoms, 196 k-points, bands at 40 k-points): 20 s on 4 vCPUs (AMD EPYC).", "r²SCAN single point with band energies, 6 runs (12 atoms, 196 k-points): from 8 s (bands at 98 k-points) to 32 s (bands at 320 k-points) on 16 vCPUs (AMD EPYC), summing to 2.4 min.", "BoltzTraP2, band interpolation and Boltzmann transport, 4 runs (12 atoms, 7 bands): from 4 s (40 irreducible k-points) to 8 s (663 irreducible k-points) on 4 vCPUs (AMD EPYC), summing to 25 s.", "Together these used 41 vCPU-minutes."]}}